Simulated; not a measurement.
{"formula": "Hf2Pd4In3", "space_group": "P-3m1", "property": "optical response and colour of a metal", "method": {"name": "r²SCAN", "program": "dft", "known_error": "In our tests on 21 metals, its reflectance near 633 nm missed the measured one by 4 percentage points in the median, but by 19 to 28 in copper, TiN and AuAl₂, and in an earlier test by 38 in VN."}, "notes": ["The spectrum is that of independent particles, without local fields or spin–orbit coupling. The free electrons' damping isn't calculated, but taken as 0.1 eV. The transitions between bands are smeared by 0.1 eV, and their lifetimes, which would smooth peaks and dips, are left out.", "A reflectance is a flat surface's at normal incidence, and the colour is that of its mirror reflection in daylight. They and ε are means over polarisations. The film is free-standing and has that mean ε, and the sunlight is AM1.5G. The sphere is far smaller than the wavelength, and a value for a range is a mean over photon energy.", "The lowest plasmon is taken as the first energy at which ε₁ rises through zero with an ε₂ under 2, or under 5 if that zero is sharp. The strongest peak of energy loss can lie far higher. Over 8 eV ε₁ often grazes zero, so the plasmon can be many eV wide, and another zero could have counted. Its energy hasn't been tested against measurement."], "values": {"unscreened_plasma_energy_of_free_electrons_eV": 3.53, "least_unscreened_plasma_energy_over_polarisations_eV": 3.1, "polarisation_of_plasmon_and_onset": "across c", "lowest_plasmon_eV": 12.54, "interband_onset_eV": null, "reflectance_percent": {"450 nm": 43, "550 nm": 45, "633 nm": 46, "650 nm": 47}, "permittivity_at_633_nm": {"ε1": 1.6, "ε2": 14}, "interband_ε2": {"0.5 eV": 44, "0.75 eV": 35, "1 eV": 39, "1.25 eV": 31, "1.5 eV": 19, "2 eV": 14, "3 eV": 14, "5 eV": 11}, "colour_CIELAB": {"L*": 73, "a*": 0, "b*": 2, "C*": 2}, "sunlight_absorbed_by_an_opaque_piece_percent": 46, "daylight_through_a_10_nm_film_percent": 31, "width_of_hyperbolic_range_eV": 0.0, "absorption_of_a_small_sphere_in_water_um2_per_um3": {"400 to 700 nm": 15, "700 to 1350 nm": 6.3}, "mean_interband_ε2_from_800_to_2500_nm": 33}, "structure": {"cell": {"a": 4.661, "c": 8.683}, "sites": [["Hf", "2d", "1/3", "2/3", 0.2132], ["Pd", "2c", 0, 0, 0.3339], ["Pd", "2d", "1/3", "2/3", 0.8968], ["In", "1a", 0, 0, 0], ["In", "2d", "1/3", "2/3", 0.5789]], "relaxed_in": "r²SCAN", "starting_structure": "a calculated one from the Alexandria database"}, "ground_state": {"method": "r²SCAN", "program": "dft", "energy_above_hull_meV_per_atom": 93, "magnetic_order": "none"}, "notes_on_the_results": {"notes": ["The free electrons' plasma energy is 3.53 eV (3.7 across c and 3.1 along c). The plasmon is given for light polarised across c, where the crystal conducts best. That polarisation's ε₁ first rises through zero at 0.82 eV, but with an ε₂ of 37 that is too damped to count as a plasmon. The lowest zero that is sharp, or has little loss, is the plasmon at 12.54 eV.", "For light polarised across c, the ε₂ of the transitions between bands is already over 1 at 0.3 eV, the lowest energy that is looked at, so no onset is given. A clear window, in which it stays under 1 just above the plasmon, is looked for only where the plasmon lies under 5 eV.", "At 633 nm, depending on the polarisation, it reflects 45% across c and 48% along c, a contrast of 3 points.", "The absorption of a small sphere of it in water has no strong, clear peak between 0.5 and 5 eV, but rises to 50 μm² per μm³ by 5 eV. The sphere's plasmon needs ε₁ near −3.5 and a small ε₂.", "From 3.84 eV to 4.26 eV, ε₁ is negative for one polarisation and positive for another, and that is the widest of several such stretches. But to count as hyperbolic it has to be larger in size than ε₂ in both, and no such range is 0.05 eV wide. Within that stretch it comes nearest at 4.02 eV, where ε is 1.3 + 14i across c and −1.3 + 15i along c."]}, "run_times": {"this_property": ["r²SCAN single point with independent-particle optics (9 atoms, 450 k-points, 162 bands, k·p interpolation between the k-points): 3.1 min on 4 vCPUs (Intel Xeon)."]}}